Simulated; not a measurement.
{"formula": "K5Mo4O14F", "space_group": "C2/c", "property": "refractive index and optical absorption", "method": {"name": "r²SCAN by independent particles, moved to HSE06's gap, without excitons, local fields, phonons or spin–orbit coupling", "program": "dft", "known_error": "In our tests on 54 crystals with direct gaps over 1.2 eV, it missed the refractive index measured below the gap by 3% on average, while Abbe numbers were about a quarter too high, and absorption near the edge was often only half the measured."}, "notes": ["The onsets share the error of HSE06's gap. In our tests on 35 oxides of early transition metals to which it gave over 4 eV, HSE06's gap was always wider than the measured one, mostly an edge of absorption, by 1.0 eV on average.", "Coordinates of k are in the reciprocal axes of the conventional cell.", "The remaining notes are on the crystal's structure and ground state.", "In a wide-gap oxide of Ti, V, Nb, Ta, Mo or W, the gap in r²SCAN is typically 0 to 15% below the measured edge of absorption, by our tests."], "caution": "The crystal's structure or ground state is in some doubt; see the notes after the results.", "values": {"refractive_index_at_long_wavelengths": 1.83, "electronic_permittivity": 3.37, "refractive_index_at_589_nm": 1.87, "refractive_index_at_589_nm_by_polarisation": {"at 34° from c": 1.81, "at 26° from a": 1.9, "along b": 1.91}, "birefringence_at_long_wavelengths": 0.083, "birefringence_at_589_nm": 0.093, "abbe_number": 30, "onset_of_direct_absorption_at_1_per_μm_eV": 5.38, "onset_above_band_gap_eV": 0.11, "onset_of_direct_absorption_at_10_per_μm_eV": 5.52, "direct_absorption_at_589_nm_per_μm": 0, "efficiency_of_an_ideal_solar_cell_0.5_μm_thick_by_direct_absorption_percent": 0.0}, "structure": {"cell": {"a": 17.863, "b": 10.612, "c": 8.487, "beta": 97.93}, "sites": [["K", "4e", 0, 0.0645, 0.25], ["K", "8f", 0.1128, 0.4343, 0.2739], ["K", "8f", 0.2193, 0.1213, 0.1398], ["Mo", "8f", 0.0505, 0.2483, 0.928], ["Mo", "8f", 0.1474, 0.2152, 0.591], ["O", "8f", -0.0015, 0.3176, 0.4308], ["O", "8f", 0.0605, 0.1823, 0.6883], ["O", "8f", 0.0746, 0.0996, 0.0043], ["O", "8f", 0.1373, 0.3278, 0.9456], ["O", "8f", 0.1387, 0.1659, 0.3936], ["O", "8f", 0.168, 0.3757, 0.5966], ["O", "8f", 0.2233, 0.1373, 0.7014], ["F", "4e", 0, 0.6115, 0.25]], "relaxed_in": "r²SCAN", "starting_structure": "a measured one from the Crystallography Open Database"}, "ground_state": {"method": "r²SCAN", "program": "dft", "energy_above_hull_meV_per_atom": 2, "magnetic_order": "none"}, "notes_on_the_results": {"notes": ["Every transition is moved up by 1.09 eV, which makes the least direct gap 5.28 eV, as in HSE06. That is also its band gap, to within 0.02 eV.", "The transition across r²SCAN's least direct gap, at the zone-boundary point k = (1, 0, 0), is forbidden or nearly so: its Kane energy 2|p|²/m is under 0.01 eV. The first transition at that point whose mean Kane energy is 1 eV or more lies 0.47 eV higher.", "Some polarisation reaches 1 per μm at 5.35 eV, and at 5.45 eV all of them do, a spread of 0.09 eV. The first polarisation lies at 25° from c and the last along b, 90° apart.", "Up to 12 eV, the mean ε₂, smoothed by 0.1 eV, has peaks of 5.9 at 6.2 eV, 4.9 at 9.2 eV and 3.5 at 10.8 eV.", "The remaining notes are on the crystal's structure and ground state.", "The crystal's relaxation moved far from the starting structure."]}, "run_times": {"this_property": ["HSE06 single point with band energies (48 atoms, 9 k-points, bands at 5 k-points): 36 s on 32 vCPUs (Intel Xeon).", "r²SCAN single point with independent-particle optics (48 atoms, 24 k-points, 12-point k-mesh for the optics, 393 bands, k·p interpolation between the k-points): 1.8 min on 16 vCPUs (Intel Xeon).", "r²SCAN single point with independent-particle optics (48 atoms, 24 k-points, 1 k-point for the optics, 129 empty bands): 42 s on 16 vCPUs (Intel Xeon).", "Together these used 58 vCPU-minutes."]}}